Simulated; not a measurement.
{"material": "TiN(001) on YF₃(001) (β-YF₃ structure)", "family": "metal films on oxides and halides", "design": {"metal": "TiN(001)", "substrate": "YF3(001)"}, "interface": "TiN(001) on YF₃(001) (β-YF₃ structure)", "metal_structure": "rock salt", "model": "A clean film on a clean face, at 0 K. It is strained to a common cell with at least six of its atoms to a layer, and never to a smaller one or a multiple of that, even where the two lattices match, so it usually meets the face at many different sites. The work of adhesion is the work to part them, or twice the metal's surface energy if that is less. The contact angle follows from it by the Young–Dupré equation.", "method": "r²SCAN+rVV10 with PAW at 450 eV, in the DFT code. The learned potential PET-MAD searched for the face's reconstruction and the film's placing, and DFT relaxed the lowest that it found, with the ceramic's lower half held and the film's outer layers rigid. There is no dipole correction. Each material's crystal and surface energy, and an insulator's band edges, were calculated once beforehand, and aren't among this design's timed runs.", "check_against_measurements": {"summary": "The work of adhesion was compared with published wetting, mostly read at second hand (Harding 1970, Ogino 1973, Li 1992, Gladkikh 2015, and others). Nearly all is of liquid drops, whose works were divided by 0.78, the median ratio of the liquids' measured tensions to the calculated surface energies. On 46 pairs, changes were 0.73 J/m² off, against 0.84 for predicting none, but changes of substrate alone were no better than predicting none, and Fe, Co and Ni on silica came out about 1 J/m² too low. So the least change is supported only for a change of metal. A single contact angle, fitted to all pairs, does better, at 0.60. Pairs that reacted in the laboratory were left out, though some are allowed here, such as Ti on MgO. The angle was not scored, and the height and the barrier are unchecked. Three pairs that were found later, on Y₂O₃ and BaTiO₃, were missed by 0.4 to 0.6 J/m², and leave those figures nearly as they are. Only 16 of the listed crystals were compared, so the rest are unchecked, as are films of Sb, Bi and compounds.", "properties": {"work of adhesion": {"bar": "missed, with an error in a change of 0.73 J/m² where at most 0.45 was allowed, and 73% of signs right where 80% were needed", "least_change_taken_as_resolved": "0.8 J/m²"}}, "failed": {"a work of adhesion's change between two substrates": "an error in a change of 0.68 J/m², against a bar of 0.45 and 0.60 for predicting no change"}}, "warnings": ["The film is perfectly ordered, and none of its elements is let gather at a face. Its contact angle is only formal."], "work_of_adhesion_J_per_m2": 1.12, "work_to_part_J_per_m2": 1.12, "work_to_part_before_sides_relax_J_per_m2": 1.53, "work_to_part_by_PET_MAD_J_per_m2": 0.9, "given_back_as_sides_relax_J_per_m2": {"film": 0.16, "ceramic": 0.25}, "contact_angle_degrees": 112, "metal_surface_energy_J_per_m2": 1.78, "ceramic_surface_energy_mean_of_both_faces_J_per_m2": 1.05, "first_layer_above_highest_ceramic_atom_angstrom": 2.03, "first_layer_to_nearest_ceramic_atom": {"N–F": {"least_angstrom": 2.52, "mean_angstrom": 2.76, "film_atoms": 5, "film_atoms_near_the_least": 5, "near_means_within_angstrom": 0.35}, "N–Y": {"least_angstrom": 2.42, "mean_angstrom": 3.32, "film_atoms": 5, "film_atoms_near_the_least": 2, "near_means_within_angstrom": 0.35}, "Ti–F": {"least_angstrom": 2.16, "mean_angstrom": 2.58, "film_atoms": 5, "film_atoms_near_the_least": 3, "near_means_within_angstrom": 0.35}, "Ti–Y": {"least_angstrom": 3.24, "mean_angstrom": 3.44, "film_atoms": 5, "film_atoms_near_the_least": 4, "near_means_within_angstrom": 0.35}}, "in_the_top_angstrom_of_a_cell_of_the_bare_face": "3 F and 1 Y", "area_angstrom2": 43.5, "film_principal_strains": [0.0236, -0.0473], "angle_as_laid_between_film_shortest_in_plane_bond_and_face_shortest_repeat_degrees": 19.7, "k_mesh": [4, 4, 1], "electron_barrier_with_HSE06_edges_eV": 2.94, "ceramic_HSE06_gap_on_its_mesh_eV": 10.32, "barrier_range_over_the_middle_atoms_eV": 0.86, "barrier_definition": "The bulk's HSE06 conduction edge, lined up on the electrostatic potential at the slab's middle atoms, less the slab's r²SCAN+rVV10 Fermi level. The range is the span of those atoms' line-ups. That span is between single sites of a thin, relaxed slab, and isn't the mean's error. In 173 test designs the innermost atoms alone moved the mean by at most about 0.25 eV.", "bulk_HSE06_and_r2SCAN_edges_seconds_on_16_CPUs": 31, "crystals": ["YF₃ is indexed in Pnma, with a = 6.364 Å, b = 6.838 Å, c = 4.347 Å, as DFT relaxed it. It started from the Crystallography Open Database's entry 4124705, which PET-MAD relaxed first."], "structure_relaxed_by_PET_MAD": {"cell_angstrom": [[6.364, 0.0, 0.0], [0.0, 6.838, 0.0], [0.0, 0.0, 27.579]], "elements": ["F", "F", "F", "Y", "Y", "F", "F", "F", "F", "F", "F", "Y", "Y", "F", "F", "F", "F", "F", "F", "Y", "Y", "F", "F", "F", "F", "F", "F", "Y", "Y", "F", "F", "F", "Ti", "Ti", "Ti", "Ti", "Ti", "N", "N", "N", "N", "N", "Ti", "Ti", "Ti", "Ti", "Ti", "N", "N", "N", "N", "N", "Ti", "Ti", "Ti", "Ti", "Ti", "N", "N", "N", "N", "N", "Ti", "Ti", "Ti", "Ti", "Ti", "N", "N", "N", "N", "N"], "positions_angstrom": [[2.521, 3.184, 5.501], [2.522, 0.232, 5.5], [0.271, 5.128, 6.167], [3.981, 1.709, 6.3], [2.376, 5.128, 6.665], [6.081, 1.709, 6.825], [4.338, 3.858, 6.897], [4.338, 6.398, 6.897], [1.156, 3.779, 8.04], [1.156, 6.478, 8.039], [3.018, 1.71, 8.199], [5.627, 5.129, 8.245], [0.832, 1.71, 8.853], [3.321, 5.129, 8.955], [5.308, 2.987, 9.094], [5.308, 0.432, 9.094], [2.12, 2.969, 10.347], [2.19, 0.438, 10.245], [0.225, 5.061, 10.458], [4.039, 1.707, 10.545], [2.444, 5.139, 10.981], [6.236, 1.712, 11.14], [4.27, 3.85, 11.373], [4.343, 6.42, 11.373], [1.307, 3.917, 12.722], [1.321, 6.39, 12.418], [3.074, 1.686, 12.604], [5.671, 5.075, 12.668], [0.963, 1.717, 13.045], [3.732, 5.329, 13.632], [5.437, 2.946, 13.539], [5.876, 0.193, 13.72], [5.162, 2.796, 15.718], [2.65, 1.394, 15.894], [6.402, 0.026, 15.787], [3.853, 5.503, 15.706], [7.735, 4.152, 15.835], [4.499, 0.741, 15.754], [1.966, -0.637, 15.672], [5.813, 4.84, 15.586], [3.255, 3.436, 15.681], [7.114, 2.082, 15.535], [7.056, 2.091, 17.806], [4.535, 0.725, 17.867], [1.97, -0.657, 17.842], [5.788, 4.832, 17.808], [3.268, 3.467, 17.845], [5.166, 2.78, 17.807], [2.613, 1.407, 17.856], [6.436, 0.039, 17.838], [3.887, 5.512, 17.811], [7.706, 4.136, 17.83], [5.162, 2.777, 19.967], [2.616, 1.409, 19.967], [6.435, 0.042, 19.967], [3.889, 5.512, 19.967], [7.708, 4.145, 19.967], [4.526, 0.725, 19.967], [1.98, -0.642, 19.967], [5.799, 4.828, 19.967], [3.253, 3.461, 19.967], [7.072, 2.093, 19.967], [7.072, 2.093, 22.08], [4.526, 0.725, 22.08], [1.98, -0.642, 22.08], [5.799, 4.828, 22.08], [3.253, 3.461, 22.08], [5.162, 2.777, 22.08], [2.616, 1.409, 22.08], [6.435, 0.042, 22.08], [3.889, 5.512, 22.08], [7.708, 4.145, 22.08]]}, "structure_relaxed_by_DFT": {"cell_angstrom": [[6.364, 0.0, 0.0], [0.0, 6.838, 0.0], [0.0, 0.0, 27.579]], "elements": ["F", "F", "F", "Y", "Y", "F", "F", "F", "F", "F", "F", "Y", "Y", "F", "F", "F", "F", "F", "F", "Y", "Y", "F", "F", "F", "F", "F", "F", "Y", "Y", "F", "F", "F", "Ti", "Ti", "Ti", "Ti", "Ti", "N", "N", "N", "N", "N", "Ti", "Ti", "Ti", "Ti", "Ti", "N", "N", "N", "N", "N", "Ti", "Ti", "Ti", "Ti", "Ti", "N", "N", "N", "N", "N", "Ti", "Ti", "Ti", "Ti", "Ti", "N", "N", "N", "N", "N"], "positions_angstrom": [[2.521, 3.184, 5.501], [2.522, 0.232, 5.5], [0.271, 5.128, 6.167], [3.981, 1.709, 6.3], [2.376, 5.128, 6.665], [6.081, 1.709, 6.825], [4.338, 3.858, 6.897], [4.338, 6.398, 6.897], [1.156, 3.779, 8.04], [1.156, 6.478, 8.039], [3.018, 1.71, 8.199], [5.627, 5.129, 8.245], [0.832, 1.71, 8.853], [3.321, 5.129, 8.955], [5.308, 2.987, 9.094], [5.308, 0.432, 9.094], [2.15, 2.98, 10.312], [2.198, 0.432, 10.232], [0.267, 5.066, 10.409], [4.046, 1.705, 10.572], [2.476, 5.142, 11.055], [6.264, 1.719, 11.082], [4.302, 3.852, 11.328], [4.369, 6.418, 11.329], [1.295, 3.903, 12.691], [1.304, 6.376, 12.432], [3.043, 1.677, 12.565], [5.667, 5.062, 12.713], [0.934, 1.715, 13.063], [3.669, 5.292, 13.498], [5.398, 2.922, 13.441], [5.776, 0.23, 13.604], [5.161, 2.811, 15.643], [2.653, 1.379, 15.791], [6.381, 0.013, 15.711], [3.839, 5.48, 15.645], [7.731, 4.17, 15.732], [4.495, 0.735, 15.718], [1.959, -0.631, 15.607], [5.802, 4.837, 15.453], [3.242, 3.437, 15.624], [7.098, 2.066, 15.454], [7.048, 2.092, 17.696], [4.523, 0.72, 17.791], [1.967, -0.658, 17.75], [5.775, 4.83, 17.702], [3.261, 3.461, 17.756], [5.155, 2.776, 17.735], [2.604, 1.407, 17.763], [6.425, 0.034, 17.753], [3.875, 5.508, 17.742], [7.696, 4.14, 17.739], [5.15, 2.773, 19.881], [2.605, 1.405, 19.881], [6.423, 0.037, 19.881], [3.878, 5.508, 19.881], [7.696, 4.14, 19.881], [4.514, 0.721, 19.881], [1.968, -0.646, 19.881], [5.787, 4.824, 19.881], [3.241, 3.456, 19.881], [7.06, 2.089, 19.881], [7.06, 2.089, 21.993], [4.514, 0.721, 21.993], [1.968, -0.646, 21.993], [5.787, 4.824, 21.993], [3.241, 3.456, 21.993], [5.15, 2.773, 21.993], [2.605, 1.405, 21.993], [6.423, 0.037, 21.993], [3.878, 5.508, 21.993], [7.696, 4.14, 21.993]]}, "run_times": ["search of a film's placings with PET-MAD (72 atoms): 77 s on 16 vCPUs (AMD EPYC).", "r²SCAN+rVV10 relaxation of a slab, 5 runs (32 to 72 atoms): 43 to 121 s each on 16 vCPUs (AMD EPYC, Intel Xeon).", "r²SCAN+rVV10 levels of a slab (72 atoms): 27 s on 16 vCPUs (AMD EPYC)."]}